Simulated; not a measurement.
{"formula": "ScAlO3", "space_group": "Pnma", "property": "Seebeck coefficient against doping and temperature", "of": {"carriers": "electrons"}, "method": {"name": "Boltzmann equation at a constant relaxation time, on HSE06's bands with spin–orbit coupling, as our own script fitted them to its levels and r²SCAN's", "program": "The DFT code and BoltzTraP2 26.3.1", "known_error": "In our only tests with gaps over 1 eV in r²SCAN, on three oxides and TiCoSb, whose gaps reach 2.2 eV, it fell short of all 14 measured coefficients, typically by a third."}, "notes": ["BoltzTraP2 interpolated the bands from 111 k-points that symmetry leaves distinct, and misses further points near the edges by about 2 meV.", "Each mass is that of one parabolic band with as many electrons and the same conductivity or Seebeck coefficient.", "The values without an axis are for grains of all orientations side by side.", "While one sign of carrier conducts, the coefficient depends on how the relaxation time changes with energy, and not on its length. The second set of values has scattering in proportion to the density of states, which in doped crystals missed measurements by more, nearly always falling short, and sometimes had the wrong sign.", "Doping only moves the Fermi level in the static crystal's bands, which is crude at 10²¹ per cm³. Phonon drag and polarons are left out, and whether the crystal can be so doped or so heated isn't calculated.", "The remaining notes are on the crystal's structure and ground state.", "The gap in r²SCAN is typically 20 to 30% too narrow, by our tests."], "caution": "Some of these results are doubtful; see the notes after them.", "values": {"net_doping_per_cm3": [1e+18, 1e+19, 1e+20, 1e+21], "seebeck_coefficient_microvolt_per_K": {"300 K": [-720, -522, -324, -132], "600 K": [-794, -596, -398, -204], "900 K": [-842, -644, -446, -250]}, "seebeck_coefficient_with_scattering_by_density_of_states_microvolt_per_K": {"300 K": [-684, -486, -290, -101], "600 K": [-749, -551, -353, -155], "900 K": [-793, -595, -397, -199]}, "seebeck_coefficient_by_axis_microvolt_per_K": {"a": {"300 K": [-722, -524, -326, -133], "600 K": [-796, -598, -400, -206], "900 K": [-840, -642, -444, -248]}, "b": {"300 K": [-708, -510, -316, -164], "600 K": [-877, -679, -482, -298], "900 K": [-936, -738, -540, -344]}, "c": {"300 K": [-718, -520, -322, -128], "600 K": [-781, -583, -384, -188], "900 K": [-824, -626, -427, -230]}}, "conductivity_over_relaxation_time_1e18_per_ohm_m_s": {"300 K": [0.0088, 0.088, 0.87, 8.1], "600 K": [0.0064, 0.064, 0.63, 5.8], "900 K": [0.0046, 0.046, 0.46, 4.3]}, "conductivity_over_relaxation_time_by_axis_1e18_per_ohm_m_s": {"a": {"300 K": [0.014, 0.14, 1.4, 13], "600 K": [0.011, 0.1, 1.0, 9.6], "900 K": [0.0076, 0.076, 0.75, 7.1]}, "b": {"300 K": [0.001, 0.01, 0.1, 0.85], "600 K": [0.001, 0.01, 0.1, 1.0], "900 K": [0.0011, 0.011, 0.11, 1.2]}, "c": {"300 K": [0.011, 0.11, 1.1, 10], "600 K": [0.0076, 0.076, 0.75, 6.7], "900 K": [0.005, 0.05, 0.5, 4.6]}}, "fermi_level_above_the_conduction_band_bottom_eV": {"300 K": [-0.16, -0.1, -0.04, 0.04], "600 K": [-0.37, -0.25, -0.13, 0.0], "900 K": [-0.61, -0.43, -0.25, -0.07]}, "conductivity_mass_in_electron_masses": {"300 K": [3.2, 3.2, 3.2, 3.5], "600 K": [4.4, 4.4, 4.5, 4.9], "900 K": [6.1, 6.1, 6.2, 6.6]}, "seebeck_mass_in_electron_masses": {"300 K": [5.8, 5.8, 5.7, 5.1], "600 K": [5.1, 5.1, 5.1, 5.0], "900 K": [5.0, 5.0, 5.0, 4.9]}, "highest_power_factor_over_relaxation_time_1e10_W_per_m_K2_s": {"300 K": 15, "600 K": 24, "900 K": 27}, "doping_at_that_power_factor_per_cm3": {"300 K": 6e+20, "600 K": 1e+21, "900 K": 1e+21}, "seebeck_coefficient_at_that_power_factor_microvolt_per_K": {"300 K": -172, "600 K": -204, "900 K": -250}, "gap_of_these_bands_eV": 6.57}, "structure": {"cell": {"a": 5.223, "b": 7.211, "c": 4.928}, "sites": [["Sc", "4c", 0.0695, 0.25, 0.4783], ["Al", "4a", 0, 0, 0], ["O", "4c", 0.4555, 0.25, 0.6208], ["O", "8d", 0.1948, 0.5617, 0.6916]], "relaxed_in": "r²SCAN", "starting_structure": "a measured one from the Crystallography Open Database"}, "ground_state": {"method": "r²SCAN", "program": "dft", "energy_above_hull_meV_per_atom": 14, "magnetic_order": "none"}, "notes_on_the_results": {"notes": ["The bands are r²SCAN's, corrected by a fit to HSE06's own levels at 40 k-points. Near the edges the fit misses a point that is left out of it by about 5 meV, on average.", "The bands have a gap of 6.57 eV, against a gap of 5.19 eV in r²SCAN with spin–orbit coupling.", "Within 0.3 eV of their bottom, the conduction bands have minima at a point near k = (0, 0, 0.42) (one valley), at the zone-boundary point k = (0, 0, 0.5) (one valley, 0.02 eV higher), at the zone-boundary point k = (0, 0.5, 0) (one valley, shared by 2 bands, 0.12 eV higher), at the zone-boundary point k = (0.5, 0, 0) (one valley, 0.16 eV higher) and further off at other points. Here k is in the reciprocal axes of the conventional cell. Valleys with a barrier of under 15 meV between them count as one.", "The highest power factor is sought among the dopings of 10¹⁷ to 10²¹ per cm³ that give the coefficient the carriers' own sign, and leave the Fermi level within 0.5 eV of the gap. At 600 and 900 K it is still rising at one of those limits."]}, "run_times": {"this_property": ["r²SCAN+SOC single point with band energies, 4 runs (20 atoms, 72 k-points): from 18 s (bands at 4 k-points) to 68 s (bands at 97 k-points) on 16 vCPUs (AMD EPYC), summing to 2.5 min.", "Gaussian-process model of a hybrid's correction to the bands, 3 runs: 1 to 2 s each on 4 vCPUs (AMD EPYC), summing to 5 s.", "HSE06+SOC single point with band energies, 2 runs (20 atoms, 24 k-points, light settings): 5.4 min (bands at 12 k-points) and 9.0 min (bands at 18 k-points) on 16 vCPUs (AMD EPYC).", "BoltzTraP2, band interpolation and Boltzmann transport (20 atoms, 20 bands, 111 irreducible k-points): 8 s on 4 vCPUs (AMD EPYC).", "BoltzTraP2, band interpolation and search for valleys (20 atoms, 20 bands, 111 irreducible k-points): 4 s on 4 vCPUs (AMD EPYC).", "Together these used 4.5 vCPU-hours."]}}